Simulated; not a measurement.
{"formula": "FrFe2S3", "space_group": "Cmcm", "property": "electric field gradients and quadrupole couplings", "method": {"name": "r²SCAN+rVV10", "program": "dft", "known_error": "In our tests on 74 crystals, none a known magnet or with a U, 83 quadrupole couplings lay typically 10% from the measured ones, but small ones can be far off, and in four salts with nearly degenerate d orbitals Fe's Mössbauer splittings were mostly 1.6 to 3 times too large."}, "notes": ["The gradients are for atoms at rest. Vzz is the tensor's principal value of largest size. A coupling is the size of eQVzz/h, for the isotope's tabulated quadrupole moment Q (Stone, IAEA, INDC(NDS)-0833, 2021). A site's number counts its element's sites in the structure's order.", "We haven't compared a gradient at Fr with measurement, so the known error doesn't cover it.", "The gradients are those of the magnetic state, whose order, uneven filling of the orbitals or slight distortion can give a site a gradient or an asymmetry that the structure's symmetry forbids. Where it makes a site's atoms differ, the largest is given. An NQR line leaves out the hyperfine field of that order, which would split it.", "The values leave out spin–orbit coupling.", "The remaining notes are on the crystal's structure and ground state.", "Nearly all the compounds of Fr from which the hull is built are copies of like elements' compounds, so a missing competing phase is likelier than usual.", "Without a U, the gap in r²SCAN+rVV10 of a compound with moments on an open d shell can be several times too narrow.", "r²SCAN+rVV10 can choose the wrong magnetic order, or give one to a crystal that really has none."], "caution": "Some of these results are doubtful; see the notes after them.", "values": {"sites": {"Fr": {"Vzz_1e21_V_per_m2": 4.72, "asymmetry": 0.89}, "Fe": {"Vzz_1e21_V_per_m2": 3.04, "asymmetry": 0.65}, "S1": {"Vzz_1e21_V_per_m2": -2.51, "asymmetry": 0.29, "Vzz_axis": "along b", "isotope": "33S", "quadrupole_coupling_size_MHz": 4.21, "highest_NQR_line_MHz": 2.13}, "S2": {"Vzz_1e21_V_per_m2": -3.74, "asymmetry": 0.1, "Vzz_axis": "at 84° to its shortest bond (to Fe)", "isotope": "33S", "quadrupole_coupling_size_MHz": 6.27, "highest_NQR_line_MHz": 3.14}}}, "structure": {"cell": {"a": 9.602, "b": 11.645, "c": 5.515}, "sites": [["Fr", "4c", 0, 0.1645, 0.25], ["Fe", "8e", 0.3617, 0, 0], ["S", "4c", 0, 0.6122, 0.25], ["S", "8g", 0.2373, 0.8934, 0.25]], "relaxed_in": "r²SCAN+rVV10", "starting_structure": "a guess, made by putting other elements into another crystal's structure, with its cell estimated from like compounds, by learned potentials and a fit to DFT's volumes"}, "ground_state": {"method": "r²SCAN+rVV10", "program": "dft", "energy_above_hull_meV_per_atom": 0, "magnetic_order": "antiferromagnetic"}, "notes_on_the_results": {"notes": ["By Löwdin's projections, S1's p orbital along the axis of Vzz holds 1.65 electrons, and the two across it 1.57 each on average; S2's p orbital along the axis of Vzz holds 1.74 electrons, and the two across it 1.59 each on average. These counts move charge from anions to cations, so they compare only between sites with like neighbours, and to about 0.03 electron. In our tests an imbalance of under 0.2 electron followed the gradient poorly.", "Where the asymmetry is near 1, Vzz's sign and axis say little."]}, "run_times": {"this_property": ["r²SCAN+rVV10 single point with electric field gradients (24 atoms, 72 k-points, spin-polarised): 43 s on 16 vCPUs (AMD EPYC).", "r²SCAN+rVV10 single point (24 atoms, 72 k-points, spin-polarised): 95 s on 16 vCPUs (Intel Xeon).", "Together these used 37 vCPU-minutes."]}}